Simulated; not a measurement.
{"material": "amorphous SiO₂/largely crystalline HfO₂ with an oxide layer of 50% C and 50% Ta", "family": "dipole layers between amorphous silica and largely crystalline hafnia", "design": {"dopant": "Ta", "codopant": "C", "share": 50}, "added_cations_1e14_per_cm2": {"C": 3.63, "Ta": 3.63}, "method": "Learned potentials made this structure. NEP89 quenched the two films, and PET-MAD relaxed them, and then, with every mass set to 25 u, melted the middle of the stack at 5000 K, held it at 3200 K for 4.5 ps, cooled it to 1400 K in 9 ps and then to 100 K, and relaxed it. r²SCAN at 500 eV (PAW, Γ point, dipole correction) then relaxed it for up to 12 steps, towards 0.12 eV/Å. Atoms tagged 0 stayed where the potentials put them, and those tagged 2 moved as one body. The undoped stacks' and crystalline oxides' values were calculated beforehand in the DFT code, with the same PAW files. A threshold shift is the vacuum step of a blank, which is the same stack with a layer of HfO₂, less this stack's. In trials with C alone, no chain of bonds joined the silica to the hafnia in 12 of 16 cells. The shift of such a cell is that of two separate faces with the oxide between them, and not of a bonded gate stack. About half of the carbon was free CO₂.", "check_against_measurements": "This method missed its check: for six elements, differences between mean shifts were 0.32 V off, where 0.25 was allowed and predicting no change gives 0.44. That supports a large change's direction, and not its size. The other quantities are unchecked.", "limits": "There is no silicon channel, gate metal or fixed charge, and the layer was put at the interface by hand. The potentials have no explicit long-range electrostatics. PET-MAD's energies favour large dipoles more than r²SCAN's do, so it probably exaggerates differences between layers. The slab's free faces can set its gap. The melt's height is fixed by an assumed volume for each oxide, which the added thickness mostly repeats.", "note": "This is one small glass. Its step scatters from glass to glass by 0.6 to 1.2 V, depending on the layer, so only the mean of many is a prediction. A state's shares are as the DFT code divides it among the atoms, and another division would give other shares.", "zero_of_the_shifts": "The blank only adds HfO₂ to HfO₂, which should shift nothing, yet its vacuum step lies 0.26 ± 0.05 V from that of the stack with no layer, for an unknown cause. So the zero of these shifts is unsure by about that much, and those from the blank were mostly more negative than the measured ones.", "threshold_shift_of_all_cells_V": {"mean": -0.28, "standard_error": 0.088, "cells": 122, "mean_from_the_stack_with_no_layer": -0.017}, "r2SCAN": {"vacuum_step_hafnia_less_silica_eV": -1.196, "slab_gap_eV": 3.99, "highest_filled_state_shares": {"Si": 0.0, "O": 0.95, "Hf": 0.05, "Ta": 0.0, "C": 0.0}, "lowest_empty_state_shares": {"Si": 0.01, "O": 0.35, "Hf": 0.04, "Ta": 0.6, "C": 0.0}, "threshold_shift_V": -0.498, "largest_force_left_eV_per_angstrom": 1.115, "dopants": {"C": {"effective_coordination_number": 2.0, "oxygen_bond_angstrom": 1.162, "share_of_its_oxygens_on_Si": 0.0, "share_of_its_oxygens_on_Hf": 0.0}, "Ta": {"effective_coordination_number": 4.71, "oxygen_bond_angstrom": 1.912, "share_of_its_oxygens_on_Si": 0.27, "share_of_its_oxygens_on_Hf": 0.47}}, "Si_O_Si_bridges": 46, "oxygens_on_one_Si": 4, "O_O_bonds": 0}, "structure_from_the_learned_potentials": {"cell_angstrom": [10.5, 10.5, 30.0], "elements": "Si O O O O O Si O O O O O Si Si O Si O O O Si O O O Si O Si Si Si O O Si Si O Si Si Si O O O Si Si O Si O O Si O O O O O Si O Si O O O O Si O Si O Si O O O O O O O O O O O O O O O Hf Hf O O O O O Hf Hf Hf Hf O O O O O O O Hf O Hf Hf O Hf O Hf Hf O O O O O Hf O O O O O O Hf O O O Hf O O Hf Hf O Hf O O Hf O Hf Hf O Hf O O O O O O Hf Hf Ta O O C O Ta O O O O O O O C O C O O Ta O O Ta O O C O", "tags": "11011111001111111000010010000111011000100000100000101010101000101110011111122212122121211121221121222221222111211212211212111112221221221112221111111111111111111111111111", "positions_angstrom": [[10.279, 1.784, 11.632], [1.979, 4.946, 13.199], [5.498, 1.942, 7.777], [5.273, 8.21, 11.939], [8.672, 1.669, 11.897], [3.642, 8.071, 9.8], [2.58, 6.906, 9.422], [1.873, 2.427, 14.031], [8.62, 5.064, 6.677], [3.021, 6.167, 7.983], [3.373, 1.101, 12.349], [7.377, 3.658, 10.702], [4.982, 8.71, 10.445], [7.333, 2.623, 11.948], [4.298, 5.948, 12.736], [8.792, 4.594, 13.48], [6.59, 6.045, 11.516], [2.45, 4.68, 5.774], [6.457, 4.384, 8.006], [3.416, 8.642, 6.238], [3.221, 0.674, 7.417], [8.166, 5.77, 9.326], [1.993, 8.897, 7.034], [6.089, 3.212, 6.955], [8.432, 5.657, 14.6], [8.752, 9.887, 7.299], [2.376, 6.126, 6.468], [6.188, 8.374, 7.789], [5.011, 3.895, 5.951], [3.9, 1.945, 9.924], [2.725, 6.151, 12.421], [4.535, 1.207, 11.232], [9.232, 0.253, 6.0], [7.803, 5.236, 10.823], [1.05, 3.659, 13.339], [0.744, 7.982, 7.561], [3.233, 3.182, 7.77], [9.786, 8.64, 7.472], [1.116, 7.543, 9.08], [7.53, 5.58, 7.793], [8.826, 3.444, 6.578], [0.48, 1.343, 7.617], [0.002, 1.269, 6.058], [3.533, 9.895, 5.208], [2.448, 6.05, 10.806], [3.462, 3.5, 6.17], [7.404, 2.807, 6.107], [4.726, 8.61, 7.171], [8.807, 0.345, 8.618], [3.287, 2.171, 5.264], [6.366, 7.084, 14.055], [3.953, 1.818, 8.319], [0.637, 0.723, 12.522], [2.821, 0.724, 5.811], [0.521, 3.202, 11.878], [9.991, 2.781, 5.65], [5.893, 1.861, 11.883], [9.069, 2.975, 8.12], [5.683, 6.802, 12.629], [6.768, 6.92, 7.371], [9.789, 1.638, 8.677], [0.836, 6.633, 6.63], [2.064, 0.976, 13.299], [7.237, 9.408, 7.125], [4.893, 10.293, 10.592], [0.02, 1.605, 10.073], [10.156, 3.944, 14.102], [3.229, 7.18, 5.557], [1.272, 0.677, 5.296], [8.993, 5.247, 11.977], [7.566, 3.492, 13.326], [6.178, 8.44, 9.394], [1.141, 3.454, 19.076], [8.896, 5.397, 21.009], [6.162, 1.887, 20.906], [10.041, 5.42, 24.743], [1.984, 5.426, 24.782], [7.552, 3.678, 22.974], [2.393, 1.924, 19.624], [0.836, 0.17, 24.363], [8.327, 10.486, 14.452], [10.078, 3.669, 22.786], [1.985, 8.919, 24.782], [7.741, 5.58, 17.217], [4.785, 5.432, 24.724], [10.349, 0.218, 20.673], [3.416, 8.924, 23.248], [10.276, 3.618, 20.658], [2.227, 5.177, 19.177], [3.679, 0.308, 19.163], [4.787, 1.931, 24.726], [0.926, 9.008, 20.854], [10.078, 7.172, 22.786], [4.827, 7.176, 22.766], [0.955, 1.93, 21.094], [6.471, 3.572, 19.104], [8.669, 5.427, 23.27], [2.005, 7.156, 19.715], [8.668, 1.927, 23.27], [0.836, 7.172, 24.365], [7.554, 7.179, 22.975], [6.077, 0.18, 24.358], [4.786, 8.929, 24.722], [2.324, 9.142, 19.21], [0.837, 3.671, 24.365], [2.298, 0.172, 22.964], [4.826, 3.675, 22.77], [3.621, 9.013, 21.124], [8.603, 7.98, 16.236], [3.698, 5.406, 21.015], [6.078, 3.678, 24.357], [8.945, 3.493, 19.124], [6.202, 8.719, 20.754], [7.226, 5.429, 24.787], [3.651, 3.563, 19.157], [2.3, 3.675, 22.968], [10.041, 8.928, 24.742], [7.611, 1.862, 19.504], [2.728, 8.803, 16.916], [1.987, 1.921, 24.782], [6.482, 0.107, 19.11], [6.078, 7.179, 24.354], [6.116, 5.809, 20.186], [0.903, 5.313, 20.843], [4.734, 7.227, 20.664], [7.793, 5.186, 19.19], [8.933, 0.164, 19.198], [3.417, 1.924, 23.25], [7.228, 1.931, 24.792], [7.55, 0.181, 22.976], [5.039, 3.704, 20.571], [7.225, 8.93, 24.788], [3.416, 5.426, 23.25], [5.048, 0.113, 20.616], [2.297, 7.174, 22.963], [8.668, 8.93, 23.269], [8.936, 8.923, 21.143], [1.191, 0.379, 19.106], [4.292, 8.102, 18.864], [4.825, 0.177, 22.769], [10.045, 1.921, 24.739], [10.076, 0.168, 22.783], [0.031, 7.158, 20.656], [7.779, 9.022, 19.553], [2.22, 8.379, 14.849], [2.28, 10.201, 14.288], [8.879, 1.899, 21.134], [9.298, 0.112, 15.072], [5.693, 0.201, 16.042], [10.198, 7.31, 17.258], [2.155, 7.528, 13.125], [4.484, 2.892, 15.861], [5.514, 4.941, 15.563], [5.949, 7.577, 16.807], [8.677, 8.287, 11.29], [0.444, 8.613, 18.212], [0.491, 5.818, 17.976], [9.807, 8.546, 11.322], [3.708, 1.951, 21.166], [4.997, 3.912, 15.72], [3.416, 5.802, 17.576], [8.847, 7.255, 19.038], [4.098, 7.429, 17.068], [10.262, 0.238, 15.703], [3.785, 7.43, 15.123], [7.331, 6.718, 15.744], [0.706, 7.566, 15.599], [7.241, 1.66, 16.963], [6.457, 0.922, 16.504], [0.43, 8.818, 11.37]]}, "structure_after_r2SCAN": {"cell_angstrom": [10.5, 10.5, 30.0], "elements": "Si O O O O O Si O O O O O Si Si O Si O O O Si O O O Si O Si Si Si O O Si Si O Si Si Si O O O Si Si O Si O O Si O O O O O Si O Si O O O O Si O Si O Si O O O O O O O O O O O O O O O Hf Hf O O O O O Hf Hf Hf Hf O O O O O O O Hf O Hf Hf O Hf O Hf Hf O O O O O Hf O O O O O O Hf O O O Hf O O Hf Hf O Hf O O Hf O Hf Hf O Hf O O O O O O Hf Hf Ta O O C O Ta O O O O O O O C O C O O Ta O O Ta O O C O", "tags": "11011111001111111000010010000111011000100000100000101010101000101110011111122212122121211121221121222221222111211212211212111112221221221112221111111111111111111111111111", "positions_angstrom": [[10.232, 1.675, 11.603], [1.917, 4.838, 13.13], [5.498, 1.942, 7.777], [5.166, 8.092, 11.853], [8.628, 1.484, 11.83], [3.574, 8.074, 9.749], [2.537, 6.886, 9.404], [1.727, 2.343, 14.042], [8.62, 5.064, 6.677], [3.021, 6.167, 7.983], [3.349, 1.158, 12.37], [7.439, 3.553, 10.651], [4.907, 8.693, 10.405], [7.348, 2.516, 11.898], [4.194, 5.844, 12.696], [8.752, 4.575, 13.433], [6.503, 5.876, 11.502], [2.45, 4.68, 5.774], [6.457, 4.384, 8.006], [3.416, 8.642, 6.238], [3.221, 0.674, 7.417], [8.138, 5.763, 9.334], [1.993, 8.897, 7.034], [6.089, 3.212, 6.955], [8.264, 5.685, 14.441], [8.752, 9.887, 7.299], [2.376, 6.126, 6.468], [6.188, 8.374, 7.789], [5.011, 3.895, 5.951], [3.897, 1.936, 9.922], [2.625, 6.073, 12.373], [4.501, 1.197, 11.238], [9.232, 0.253, 6.0], [7.772, 5.152, 10.798], [0.944, 3.606, 13.374], [0.744, 7.982, 7.561], [3.233, 3.182, 7.77], [9.786, 8.64, 7.472], [1.082, 7.538, 9.082], [7.53, 5.58, 7.793], [8.826, 3.444, 6.578], [0.48, 1.343, 7.617], [0.002, 1.269, 6.058], [3.533, 9.895, 5.208], [2.407, 5.986, 10.752], [3.462, 3.5, 6.17], [7.404, 2.807, 6.107], [4.726, 8.61, 7.171], [8.807, 0.345, 8.618], [3.287, 2.171, 5.264], [6.176, 7.09, 13.97], [3.953, 1.818, 8.319], [0.65, 0.608, 12.408], [2.821, 0.724, 5.811], [0.331, 3.125, 11.958], [9.991, 2.781, 5.65], [5.882, 1.816, 11.859], [9.069, 2.975, 8.12], [5.561, 6.696, 12.537], [6.768, 6.92, 7.371], [9.789, 1.638, 8.677], [0.836, 6.633, 6.63], [2.013, 0.937, 13.261], [7.237, 9.408, 7.125], [4.801, 10.259, 10.632], [0.044, 1.621, 10.052], [10.105, 4.027, 14.167], [3.229, 7.18, 5.557], [1.272, 0.677, 5.296], [8.964, 5.229, 11.932], [7.621, 3.386, 13.26], [6.142, 8.455, 9.391], [0.916, 3.591, 18.884], [8.602, 5.479, 20.784], [5.925, 2.064, 20.645], [9.8, 5.574, 24.5], [1.743, 5.58, 24.539], [7.311, 3.832, 22.731], [2.148, 2.039, 19.385], [0.595, 0.324, 24.12], [7.928, 10.739, 14.443], [9.837, 3.823, 22.543], [1.744, 9.073, 24.539], [8.16, 5.899, 17.043], [4.545, 5.586, 24.481], [10.107, 0.36, 20.424], [3.175, 9.078, 23.005], [10.04, 3.756, 20.426], [2.017, 5.295, 19.01], [3.432, 0.436, 18.903], [4.546, 2.085, 24.483], [0.739, 9.179, 20.648], [9.837, 7.326, 22.543], [4.586, 7.33, 22.523], [0.72, 2.051, 20.852], [6.249, 3.762, 18.833], [8.428, 5.581, 23.027], [1.876, 7.298, 19.534], [8.428, 2.082, 23.027], [0.595, 7.326, 24.122], [7.313, 7.333, 22.732], [5.836, 0.334, 24.115], [4.545, 9.083, 24.479], [2.082, 9.261, 18.928], [0.597, 3.825, 24.122], [2.057, 0.326, 22.721], [4.585, 3.829, 22.526], [3.397, 9.172, 20.881], [8.4, 8.218, 15.881], [3.465, 5.537, 20.783], [5.838, 3.832, 24.114], [8.716, 3.641, 18.881], [5.967, 8.874, 20.539], [6.985, 5.583, 24.544], [3.431, 3.671, 18.932], [2.06, 3.829, 22.724], [9.8, 9.082, 24.499], [7.368, 2.027, 19.272], [2.483, 8.778, 16.754], [1.747, 2.075, 24.539], [6.229, 0.26, 18.888], [5.838, 7.333, 24.112], [5.87, 5.988, 19.915], [0.625, 5.492, 20.599], [4.483, 7.385, 20.439], [7.602, 5.36, 19.0], [8.676, 0.321, 18.951], [3.176, 2.078, 23.007], [6.988, 2.085, 24.549], [7.309, 0.335, 22.733], [4.814, 3.859, 20.322], [6.985, 9.085, 24.545], [3.176, 5.581, 23.007], [4.789, 0.267, 20.374], [2.057, 7.328, 22.72], [8.427, 9.084, 23.026], [8.722, 9.112, 20.908], [0.93, 0.489, 18.836], [4.121, 8.295, 18.628], [4.584, 0.332, 22.526], [9.805, 2.075, 24.496], [9.836, 0.322, 22.54], [-0.162, 7.384, 20.409], [7.535, 9.176, 19.345], [2.023, 8.347, 14.758], [2.221, 10.162, 14.23], [8.643, 2.052, 20.887], [8.987, 0.206, 14.912], [5.43, 0.112, 16.045], [9.886, 7.253, 17.078], [2.017, 7.439, 13.042], [4.204, 2.973, 15.983], [5.671, 4.748, 15.685], [5.862, 7.339, 16.81], [8.045, 8.438, 11.876], [0.121, 8.555, 18.126], [0.404, 5.904, 17.757], [9.189, 8.513, 11.649], [3.472, 2.072, 20.919], [4.926, 3.868, 15.855], [3.272, 5.852, 17.422], [8.581, 7.399, 18.931], [3.968, 7.446, 16.93], [10.048, 0.199, 15.374], [3.655, 7.46, 15.014], [7.248, 6.842, 15.551], [0.465, 7.572, 15.456], [6.891, 1.779, 16.746], [6.151, 0.924, 16.426], [-0.168, 8.592, 11.422]]}, "run_times": ["melt and quench of 2 cells with the learned potential PET-MAD, 64 runs (170 atoms): 2,721 to 7,234 s each on 4 vCPUs (AMD EPYC, Intel Xeon).", "r²SCAN relaxation, 125 runs (170 atoms): 143 to 1,451 s each on 16 vCPUs (AMD EPYC, Intel Xeon).", "HSE06 single point, 4 runs (170 atoms): 526 to 774 s each on 16 vCPUs (AMD EPYC, Intel Xeon)."]}